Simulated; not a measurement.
{"formula": "Y2Ga3Sn", "space_group": "Pmm2", "property": "relaxed structure and formation energy", "method": {"name": "r²SCAN", "program": "dft", "known_error": "On alloys and other crystals with few anions or none in our tests, it missed measured formation enthalpies by 0.05 eV per atom and volumes by 1.5% on average. Its competing phases and elements may have used any of our builds. Put on one zero, their energies agreed within 0.13 meV per atom in nine of ten, but about one magnetic run in fifty ended in another state."}, "notes": ["A learned potential took the relaxation's first steps, and DFT finished it. No distortion of lower symmetry was looked for, except any that an order of spins or orbitals brings, so the crystal may be unstable against one.", "The values with spin–orbit coupling rest on a further run, with no atom moved. All the others leave it out.", "The hull is built from a list of measured and predicted phases of these elements, in the same method. Most of those were relaxed by a learned potential and then loosely by DFT, which in a few left the potential's cell as it was.", "In our tests the cohesive energies of 22 transition metals missed by 0.4 eV per atom on average, and a compound carries its elements' errors in proportion.", "The states at the Fermi level are averaged over about 0.1 eV.", "A label such as Y1 counts that element's sites, in the structure's order.", "The formation energy is relative to hcp Y (ferromagnetic in r²SCAN, unlike the real metal; the moments lower that metal by about 40 meV per Y atom), α-Ga and grey Sn.", "Our list of phases has no other structure of this formula, so none was compared.", "r²SCAN puts grey tin, the reference for Sn, about 0.1 eV per atom too far below white tin, the metal (against the real difference in Mehl et al., arXiv:2010.07168). So a metal's formation energy can be about 0.1 eV too high for each Sn atom, as our fit to measured intermetallics also finds, with a wide scatter. That changes its energy above the hull only where elemental Sn is a competing phase."], "structure": {"cell": {"a": 4.15, "b": 4.286, "c": 7.471}, "sites": [["Y", "1a", 0, 0, 0], ["Y", "1b", 0, 0.5, 0.5195], ["Ga", "1c", 0.5, 0, 0.3633], ["Ga", "1c", 0.5, 0, 0.6833], ["Ga", "1d", 0.5, 0.5, 0.8291], ["Sn", "1d", 0.5, 0.5, 0.1745]], "relaxed_in": "r²SCAN", "before_relaxation": {"source": "a guess, made by putting other elements into a structure that a learned potential had relaxed, and scaling its cell", "space_group": "Pmm2", "cell": {"a": 4.178, "b": 4.278, "c": 7.383}, "sites": [["Y", "1a", 0, 0, 0], ["Y", "1b", 0, 0.5, 0.4944], ["Ga", "1c", 0.5, 0, 0.3348], ["Ga", "1c", 0.5, 0, 0.6667], ["Ga", "1d", 0.5, 0.5, 0.8261], ["Sn", "1d", 0.5, 0.5, 0.1617]]}}, "values": {"formation_energy_eV_per_atom": -0.67, "energy_above_hull_meV_per_atom": 69, "cohesive_energy_eV_per_atom": 4.01, "band_gap_eV": 0.0, "states_at_fermi_level_per_eV_per_atom": 0.3, "unenhanced_sommerfeld_coefficient_mJ_per_K2_per_mol_of_atoms": 0.71, "density_g_per_cm3": 6.32, "volume_Å3_per_atom": 22.14, "magnetic_order": "none", "formation_energy_with_spin_orbit_eV_per_atom": -0.671, "band_gap_with_spin_orbit_eV": 0.0, "states_at_fermi_level_with_spin_orbit_per_eV_per_atom": 0.3, "dimensions_of_bonding": 3, "is_polar": true, "nearest_neighbours_Å": {"Ga–Ga": 2.39, "Ga–Sn": 2.57, "Y–Ga": 3.11}, "neighbours": {"Y1": "8 Ga (2 at 3.15, 4 at 3.24 and 2 at 3.42 Å) and 4 Sn at 3.26 Å", "Y2": "10 Ga (2 at 3.11, 4 at 3.20 and 4 at 3.22 Å) and 2 Sn at 3.31 Å", "Ga1": "1 Ga at 2.39 Å, 2 Sn at 2.57 Å and 6 Y (4 at 3.20 and 2 at 3.42 Å)", "Ga2": "3 Ga (1 at 2.39 and 2 at 2.40 Å) and 6 Y (2 at 3.15 and 4 at 3.22 Å)", "Ga3": "2 Ga at 2.40 Å, 1 Sn at 2.58 Å and 6 Y (2 at 3.11 and 4 at 3.24 Å)", "Sn": "3 Ga (2 at 2.57 and 1 at 2.58 Å) and 6 Y (4 at 3.26 and 2 at 3.31 Å)"}, "lowest_mixture_of_other_formulas": [{"formula": "YGa2", "space_group": "P6/mmm", "share_of_atoms": 0.75, "formation_energy_eV_per_atom": -0.773, "structure_is_from": "the Materials Project"}, {"formula": "YSn2", "space_group": "Cmcm", "share_of_atoms": 0.25, "formation_energy_eV_per_atom": -0.639, "structure_is_from": "the Materials Project"}], "energy_above_that_mixture_meV_per_atom": 69}, "notes_on_the_results": {"notes": ["No lower state came from starting with parallel spins."]}, "run_times": {"relaxation_and_ground_state": ["The learned potential PET-MAD, first guess at the structure, which DFT may not use (6 atoms): 9 s on 4 vCPUs (AMD EPYC).", "r²SCAN single point, 5 runs (6 atoms): from 9 s (252 k-points, light settings) to 19 s (720 k-points) on 4 vCPUs (AMD EPYC), summing to 76 s.", "r²SCAN relaxation (6 atoms, 280 k-points, 5 steps): 21 s on 4 vCPUs (AMD EPYC).", "r²SCAN single point with band energies (6 atoms, 336 k-points, bands at 296 k-points): 9 s on 16 vCPUs (AMD EPYC).", "r²SCAN single point with density of states (6 atoms, 128 k-points, 1,024-point k-mesh for the density of states): 21 s on 4 vCPUs (AMD EPYC).", "r²SCAN+SOC single point with density of states (6 atoms, 128 k-points, 1,024-point k-mesh for the density of states): 22 s on 16 vCPUs (AMD EPYC).", "Together these used 17 vCPU-minutes."]}}